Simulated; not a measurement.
{"formula": "SrNpBr6", "space_group": "C2/m", "property": "magnetic ground state among collinear orders", "method": {"name": "r²SCAN+rVV10", "program": "dft", "known_error": "On compounds of Ce, Yb and the actinides in our tests, it told rightly whether a magnet has a net moment or is an antiferromagnet in 29 of 41, and gave moments to 30 of 43 that have no magnetic order."}, "notes": ["The moments are spins alone, and a site's is that within a sphere whose radius is about 0.4 of its atom's shortest bond.", "The values with spin–orbit coupling rest on a further run, with no atom moved and the spins started along c. All the others leave it out. A small change in an actinide's spin doesn't show that the coupling matters little.", "A partly filled 5f shell has several states in r²SCAN, and a calculation can end in one that is up to 0.1 eV per atom above the lowest, with another gap and another ranking of the magnetic orders.", "The moments on neptunium are the spins alone, without the orbital moment, which opposes the spin and is usually as large or larger. The real moments on neptunium, and their order, may be quite different, or they may vanish.", "r²SCAN puts the filled 5f levels of neptunium too high and the empty ones too low, so the real gap may be much wider than r²SCAN's, as it was by 1.5 to 2 eV in our tests of three dioxides."], "caution": "Some of these results are doubtful; see the notes after them.", "structure": {"cell": {"a": 7.274, "b": 11.57, "c": 7.13, "beta": 106.11}, "sites": [["Sr", "2a", 0, 0, 0], ["Np", "2d", 0, 0.5, 0.5], ["Br", "4i", 0.2415, 0, 0.7173], ["Br", "8j", 0.2147, 0.3327, 0.7424]], "relaxed_in": "r²SCAN+rVV10", "starting_structure": "a calculated one from the Alexandria database"}, "values": {"magnetic_order": "ferromagnetic", "kind_of_order_is_decided_in_this_method": false, "net_moment_μB_per_formula_unit": 3.0, "magnetisation_T": 0.12, "site_moments_μB": {"Np": 2.96}, "with_spin_orbit": {"sizes_of_spin_moments_μB": {"Np": 2.81}, "net_spin_moment_μB_per_formula_unit": 2.88}, "without_it_on_the_same_k_points": {"sizes_of_spin_moments_μB": {"Np": 2.96}, "net_spin_moment_μB_per_formula_unit": 3.0}}, "ground_state": {"method": "r²SCAN+rVV10", "program": "dft", "energy_above_hull_meV_per_atom": 17}, "notes_on_the_results": {"notes": ["By their coarse meshes of k-points, the list's energies can be several meV off.", "The magnetic order is undecided, since the lowest states are too close to rank with confidence. One of them has opposed spins and no net moment, and the values are for another.", "No state is clearly lower than this one, of those found from 15 collinear starts. The list's distances and energies, per Np, are from rougher runs with fewer k-points, on the structure relaxed from parallel spins. With the full k-points, and relaxed only where that promised a gain, the best other state lies 0.2 meV per Np lower. That is so slight that parallel spins are shown by convention. The gap depends on the order: in r²SCAN+rVV10 and on the same k-points, another state, with opposed spins and no net moment, has a gap that is 0.12 eV wider. The list leaves out further states, from +0.2 up."]}}